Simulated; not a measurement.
{"material": "amorphous Al₀.₉Ba₀.₁O₁.₀₅N₀.₂₆ on GaN", "family": "amorphous insulators on GaN and silicon carbide", "design": {"channel": "GaN", "host": "Al", "guest": "Ba", "share": 0.1, "nitrogen": 0.2}, "what": "one cell of amorphous Al₀.₉Ba₀.₁O₁.₀₅N₀.₂₆", "formula": "Al48Ba5N14O56", "method": "Quenched from the melt with the learned potential PET-MAD, which also gave the vibrations, and relaxed with its cell in r²SCAN (our DFT code). The gap with vibrations is from one snapshot, so its difference from the gap at rest is noisy. A gap is at Γ. It passes over one filled level for every 20 anions, and up to as many empty ones that are spread over fewer than ten atoms. Our DFT code is version 0.2.0, and VASP is version 6.6.1, in our patched build r10. PET-MAD gives forces in two ways, as the gradient of its energy and by a quicker direct prediction, which needn't agree with it. This cell was quenched with the gradient, and the glasses in the method's own check against measurements with the direct forces. The optical permittivity is from r²SCAN in VASP.", "check_against_measurements": {"summary": "Barriers for holes were compared with 18 photoemission values from three groups, mostly of simple oxides on GaN. A change of insulator within one group's values was 0.63 eV off, against 1.03 eV for predicting no change, but among the metal oxides alone it was hardly better than predicting no change. Barriers for electrons failed the same check (1.6 eV off, no better than no change), and oxynitrides, the interface's own dipole and the other properties are unchecked.", "properties": {"barrier for holes": {"bar": "missed, with an error in a change of 0.63 eV, where 0.5 was allowed and predicting no change gives 1.03", "least_change_taken_as_resolved": "0.65 eV"}}, "failed": {"barrier for electrons": "an error in a change of 1.63 eV, against a bar of 0.50 and 1.60 for predicting no change"}}, "known_limit": "Against 12 measured cases on GaN and SiC, ten of this method's conduction edges were within about 0.8 eV, as often high as low. MgO's was about 3 eV too low, and that of an oxide of Al and Ti 1.5 eV too high. So a change in the barrier for electrons between insulators was no better than predicting none.", "caveats": ["By our own rule, a cell is partly crystallised if its cations' strongest Bragg peak is over half a perfect crystal's. Glassy ones have 0.15 to 0.4 of it, and some lie between.", "The hybrid's gaps of these glasses can miss those of real films by about 2 eV either way. Silica's is 9.9 eV against a measured 8.9 (Afanas'ev and Stesmans, 2000), and MgO's barriers on GaN are 2.3 eV for holes and 0.1 for electrons, against a measured 1.2 and 2.8 (Supardan and colleagues, 2019)."], "quench_ps": 13.8, "partly_crystallised": false, "density_g_cm3": 3.377, "optical_permittivity_zz": 3.106, "gap_ev": {"r2scan": 3.71, "hse06": 4.604, "dielectric_dependent_pbe0": 5.957, "dielectric_dependent_pbe0_with_vibrations": 5.718}, "cations": {"Al": {"anions_around": 4.292, "median_bond_angstrom": 1.827}, "Ba": {"anions_around": 6.6, "median_bond_angstrom": 2.783}}, "largest_force_left_ev_angstrom": 0.024, "structure_from_learned_potential": {"lattice_angstrom": [[11.547, 0.0, 0.0], [0.0, 11.547, 0.0], [0.0, 0.0, 11.547]], "sites_fractional": [["Ba", 0.9797, 0.2098, 0.709], ["O", 0.3274, 0.3842, 0.7876], ["N", 0.4963, 0.7702, 0.0552], ["O", 0.3123, 0.3584, 0.0401], ["O", 0.343, 0.6702, 0.724], ["O", 0.7457, 0.2112, 0.3587], ["O", 0.2508, 0.6062, 0.4322], ["Al", 0.9008, 0.5463, 0.6662], ["N", 0.847, 0.3005, 0.144], ["Ba", 0.8737, 0.4203, 0.386], ["O", 0.5368, 0.9479, 0.6498], ["N", 0.8453, 0.9658, 0.3132], ["N", 0.3837, 0.1551, 0.7125], ["N", 0.533, 0.5609, 0.8678], ["Al", 0.2752, 0.7963, 0.7659], ["O", 0.351, 0.37, 0.5367], ["Al", 0.5935, 0.4867, 0.217], ["Al", 0.5916, 0.413, 0.8722], ["Al", 0.3162, 0.2932, 0.6682], ["Al", 0.4921, 0.0777, 0.1876], ["O", 0.554, 0.5357, 0.3526], ["Al", 0.4807, 0.6143, 0.7127], ["Al", 0.8614, 0.9565, 0.7983], ["Al", 0.3309, 0.7247, 0.3898], ["Al", 0.4576, 0.3482, 0.1], ["Al", 0.806, 0.4465, 0.0832], ["Al", 0.2368, 0.036, 0.4208], ["O", 0.8963, 0.5461, 0.9913], ["O", 0.8002, 0.8979, 0.5551], ["Al", 0.2443, 0.2161, 0.076], ["Al", 0.3552, 0.2925, 0.9011], ["Al", 0.9245, 0.6918, 0.4491], ["Ba", 0.163, 0.5336, 0.8123], ["O", 0.0971, 0.6698, 0.0856], ["Al", 0.6808, 0.9921, 0.5959], ["Al", 0.4814, 0.7905, 0.2192], ["Al", 0.034, 0.7987, 0.7784], ["O", 0.0745, 0.8575, 0.2277], ["O", 0.8923, 0.1023, 0.5288], ["O", 0.4741, 0.0256, 0.0455], ["Al", 0.9797, 0.2114, 0.1571], ["O", 0.1684, 0.2848, 0.6205], ["Al", 0.7573, 0.8686, 0.413], ["N", 0.9288, 0.8427, 0.9086], ["Al", 0.1446, 0.8552, 0.5175], ["O", 0.578, 0.7378, 0.7391], ["Al", 0.2093, 0.3219, 0.4785], ["N", 0.2712, 0.1595, 0.9331], ["O", 0.9842, 0.1542, 0.3036], ["N", 0.4902, 0.7577, 0.3934], ["Al", 0.4035, 0.8982, 0.0032], ["Al", 0.4784, 0.9187, 0.4136], ["O", 0.9447, 0.4263, 0.7696], ["Al", 0.6463, 0.8348, 0.0203], ["Al", 0.4546, 0.6195, 0.0008], ["O", 0.6602, 0.8197, 0.2008], ["O", 0.9835, 0.0562, 0.1109], ["O", 0.3272, 0.7361, 0.2331], ["O", 0.1156, 0.2665, 0.1299], ["Al", 0.612, 0.2073, 0.438], ["O", 0.2577, 0.1956, 0.4042], ["O", 0.1663, 0.8181, 0.6624], ["Al", 0.6613, 0.6552, 0.8382], ["Al", 0.8626, 0.1092, 0.3829], ["O", 0.6075, 0.1309, 0.5662], ["O", 0.1911, 0.0283, 0.2667], ["O", 0.7718, 0.5767, 0.7725], ["O", 0.8924, 0.0759, 0.8916], ["Al", 0.7144, 0.2371, 0.205], ["Al", 0.3766, 0.2393, 0.3207], ["Ba", 0.6591, 0.1286, 0.907], ["O", 0.3922, 0.3875, 0.3184], ["O", 0.2647, 0.8737, 0.0737], ["O", 0.6284, 0.9507, 0.4346], ["O", 0.6531, 0.0963, 0.1767], ["Al", 0.0182, 0.7226, 0.2], ["O", 0.4815, 0.5068, 0.1112], ["O", 0.1097, 0.008, 0.5108], ["Al", 0.9487, 0.9585, 0.5539], ["O", 0.0179, 0.6351, 0.3244], ["Al", 0.2338, 0.8769, 0.2364], ["N", 0.9839, 0.5747, 0.5341], ["O", 0.623, 0.3544, 0.7394], ["Al", 0.5238, 0.8743, 0.7795], ["O", 0.6113, 0.9108, 0.8935], ["O", 0.3799, 0.2003, 0.1688], ["O", 0.7447, 0.0209, 0.7309], ["Al", 0.7366, 0.9646, 0.1994], ["O", 0.7313, 0.4064, 0.9471], ["Al", 0.8796, 0.7073, 0.9875], ["O", 0.5886, 0.3482, 0.4841], ["N", 0.255, 0.8614, 0.4066], ["Al", 0.4658, 0.0782, 0.6072], ["N", 0.737, 0.5385, 0.191], ["O", 0.7924, 0.4552, 0.5827], ["Al", 0.8416, 0.4778, 0.8646], ["O", 0.453, 0.9438, 0.2588], ["O", 0.1202, 0.4127, 0.3988], ["N", 0.5404, 0.5532, 0.5753], ["O", 0.5051, 0.3091, 0.9529], ["N", 0.7642, 0.7069, 0.3952], ["O", 0.5939, 0.3318, 0.182], ["O", 0.163, 0.7713, 0.8701], ["O", 0.9802, 0.6598, 0.7524], ["Al", 0.3306, 0.0645, 0.8282], ["Al", 0.0309, 0.0052, 0.2507], ["Al", 0.2081, 0.7418, 0.0137], ["Al", 0.7569, 0.6894, 0.2314], ["O", 0.3888, 0.0248, 0.4861], ["Al", 0.1083, 0.5589, 0.4419], ["O", 0.9775, 0.9326, 0.7034], ["N", 0.3717, 0.9075, 0.8364], ["Al", 0.9127, 0.9751, 0.004], ["O", 0.5064, 0.1622, 0.3374], ["O", 0.7251, 0.7134, 0.964], ["Ba", 0.2291, 0.5062, 0.192], ["Al", 0.6464, 0.4283, 0.6098], ["Al", 0.5957, 0.649, 0.449], ["O", 0.3037, 0.6259, 0.9897], ["O", 0.7685, 0.942, 0.0542], ["Al", 0.4655, 0.4437, 0.4543], ["O", 0.9963, 0.8229, 0.4835], ["O", 0.8776, 0.7341, 0.1444]]}, "structure_after_r2scan": {"lattice_angstrom": [[11.057, -0.087, -0.027], [-0.087, 11.599, 0.075], [-0.027, 0.075, 11.786]], "sites_fractional": [["Ba", 0.9562, 0.2062, 0.7123], ["O", 0.3152, 0.3769, 0.7785], ["N", 0.5084, 0.7763, 0.0505], ["O", 0.305, 0.3579, 0.0265], ["O", 0.3432, 0.6758, 0.7237], ["O", 0.7433, 0.2131, 0.3563], ["O", 0.2708, 0.5921, 0.4302], ["Al", 0.9066, 0.5416, 0.6687], ["N", 0.8468, 0.2996, 0.1427], ["Ba", 0.8684, 0.42, 0.3884], ["O", 0.5477, 0.9546, 0.6453], ["N", 0.853, 0.9592, 0.3174], ["N", 0.377, 0.1514, 0.708], ["N", 0.5312, 0.5638, 0.8666], ["Al", 0.2833, 0.8038, 0.7676], ["O", 0.3417, 0.3666, 0.5339], ["Al", 0.5828, 0.4825, 0.2221], ["Al", 0.5914, 0.4169, 0.8649], ["Al", 0.3045, 0.2868, 0.6621], ["Al", 0.4906, 0.0781, 0.1845], ["O", 0.5427, 0.5443, 0.3502], ["Al", 0.4842, 0.6181, 0.7097], ["Al", 0.8362, 0.9539, 0.8095], ["Al", 0.3352, 0.7233, 0.3892], ["Al", 0.4562, 0.3492, 0.0861], ["Al", 0.8041, 0.4441, 0.0856], ["Al", 0.2321, 0.0388, 0.4204], ["O", 0.9058, 0.5404, 0.998], ["O", 0.7852, 0.8884, 0.5595], ["Al", 0.2396, 0.2137, 0.0667], ["Al", 0.3482, 0.2902, 0.8924], ["Al", 0.9291, 0.686, 0.4566], ["Ba", 0.1686, 0.5384, 0.818], ["O", 0.0783, 0.6816, 0.0777], ["Al", 0.6977, 0.0166, 0.5885], ["Al", 0.49, 0.7929, 0.2204], ["Al", 0.029, 0.8034, 0.7867], ["O", 0.0794, 0.8567, 0.2301], ["O", 0.8647, 0.0881, 0.5288], ["O", 0.4865, 0.0265, 0.0423], ["Al", 0.9791, 0.2088, 0.1636], ["O", 0.1526, 0.2705, 0.6104], ["Al", 0.7491, 0.8637, 0.4158], ["N", 0.9351, 0.8415, 0.9196], ["Al", 0.1485, 0.8581, 0.5236], ["O", 0.5889, 0.7388, 0.7396], ["Al", 0.1979, 0.3138, 0.474], ["N", 0.2664, 0.1544, 0.9285], ["O", 0.9829, 0.1528, 0.3074], ["N", 0.4969, 0.7652, 0.3971], ["Al", 0.4092, 0.9009, 0.0032], ["Al", 0.4743, 0.9233, 0.4114], ["O", 0.9546, 0.4257, 0.7751], ["Al", 0.6647, 0.8322, 0.0066], ["Al", 0.4581, 0.6229, 0.0002], ["O", 0.659, 0.8151, 0.2221], ["O", 0.9849, 0.0558, 0.1172], ["O", 0.3303, 0.7365, 0.2345], ["O", 0.118, 0.2693, 0.1343], ["Al", 0.6032, 0.2142, 0.4311], ["O", 0.2499, 0.1955, 0.3979], ["O", 0.1738, 0.8401, 0.6683], ["Al", 0.6704, 0.6538, 0.8396], ["Al", 0.8563, 0.1044, 0.3829], ["O", 0.6044, 0.1427, 0.5589], ["O", 0.1935, 0.028, 0.2702], ["O", 0.7749, 0.5685, 0.7742], ["O", 0.8861, 0.0707, 0.9003], ["Al", 0.7121, 0.2359, 0.2055], ["Al", 0.3666, 0.2406, 0.3077], ["Ba", 0.6624, 0.1409, 0.9102], ["O", 0.3856, 0.3879, 0.3127], ["O", 0.2673, 0.8768, 0.0743], ["O", 0.6303, 0.9669, 0.421], ["O", 0.6574, 0.0928, 0.1803], ["Al", 0.0194, 0.7237, 0.2083], ["O", 0.4777, 0.5063, 0.1072], ["O", 0.1005, 0.0072, 0.509], ["Al", 0.9399, 0.9491, 0.5619], ["O", 0.0273, 0.6347, 0.3294], ["Al", 0.2448, 0.8813, 0.2399], ["N", 0.9942, 0.5696, 0.5384], ["O", 0.6124, 0.3564, 0.7349], ["Al", 0.5464, 0.8797, 0.7722], ["O", 0.6659, 0.9071, 0.8703], ["O", 0.3764, 0.2005, 0.1585], ["O", 0.7539, 0.0532, 0.7241], ["Al", 0.7364, 0.958, 0.2065], ["O", 0.7325, 0.4048, 0.9457], ["Al", 0.9014, 0.7028, 0.0036], ["O", 0.5843, 0.3559, 0.4748], ["N", 0.2569, 0.8586, 0.4094], ["Al", 0.4651, 0.0787, 0.6054], ["N", 0.7349, 0.5329, 0.1958], ["O", 0.7957, 0.4485, 0.5874], ["Al", 0.852, 0.4784, 0.8703], ["O", 0.4413, 0.944, 0.2542], ["O", 0.1146, 0.4101, 0.3933], ["N", 0.5373, 0.5545, 0.5739], ["O", 0.5036, 0.3111, 0.9448], ["N", 0.7659, 0.6997, 0.4023], ["O", 0.5889, 0.3303, 0.177], ["O", 0.1692, 0.7777, 0.8705], ["O", 0.9851, 0.6618, 0.7524], ["Al", 0.3302, 0.0629, 0.8257], ["Al", 0.0254, 0.9999, 0.2568], ["Al", 0.2039, 0.7489, 0.0137], ["Al", 0.7535, 0.6822, 0.2416], ["O", 0.386, 0.0283, 0.4851], ["Al", 0.118, 0.5529, 0.4429], ["O", 0.9587, 0.9265, 0.7119], ["N", 0.3911, 0.9113, 0.8391], ["Al", 0.9199, 0.9721, 0.0081], ["O", 0.4995, 0.1635, 0.3288], ["O", 0.7368, 0.7037, 0.966], ["Ba", 0.2218, 0.5, 0.1858], ["Al", 0.6408, 0.4268, 0.6059], ["Al", 0.5956, 0.6496, 0.4513], ["O", 0.3005, 0.6317, 0.9973], ["O", 0.771, 0.9342, 0.0654], ["Al", 0.4506, 0.4507, 0.4504], ["O", 0.9951, 0.817, 0.4964], ["O", 0.8735, 0.7311, 0.1552]]}, "run_times": ["r²SCAN and HSE06 on the channel's crystal in our DFT code (4 atoms): 11 s on 16 vCPUs (Intel Xeon).", "melt and quench of the insulator on the channel with PET-MAD, 10 runs (308 atoms): 879 to 1,975 s each on 16 vCPUs (AMD EPYC, Intel Xeon).", "r²SCAN relaxation of the stack in our DFT code, 10 runs (398 atoms): 389 to 859 s each on 16 vCPUs (AMD EPYC, Intel Xeon).", "melt, quench and vibrations of the glass with PET-MAD, on its energy's gradient, 6 runs (123 atoms): 2,345 to 4,300 s each on 4 vCPUs (AMD EPYC, Intel Xeon).", "r²SCAN relaxation of the glass in our DFT code, 6 runs (123 atoms): 107 to 914 s each on 16 vCPUs (AMD EPYC, Intel Xeon).", "levels of the glass in our DFT code, once with HSE06 and twice with dielectric-dependent PBE0, 6 runs (123 atoms): 154 to 340 s each on 16 vCPUs (AMD EPYC, Intel Xeon)."]}